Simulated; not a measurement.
{"formula": "Sr2CrSbO6", "space_group": "C2/m", "property": "pair of antisites", "of": {"defect": "Cr and Sb on each other's sites", "charge": 0}, "method": {"name": "r²SCAN+U (U = 1 eV on Cr) supercell, relaxed in a fixed cell", "program": "dft", "known_error": "It wasn't checked against measurement; in our tests larger cells changed it by up to 0.52 eV, and may change it by more where the two atoms aren't neighbours or leave their sites."}, "notes": ["Two nearby atoms of unlike elements, from among Cr, Sb and Sr, were exchanged in an antiferromagnetic supercell of 80 atoms that repeats every 11.1 Å, and all atoms were relaxed in the fixed cell.", "Only the neutral defect was calculated, though in a crystal with a gap a charged one may cost less.", "The values leave out spin–orbit coupling.", "The remaining notes are on the crystal's structure and ground state.", "In our tests on oxides, the gap in r²SCAN with a U missed measured ones by 0.5 eV on average, and was about as often too wide as too narrow.", "r²SCAN+U can choose the wrong magnetic order, or give one to a crystal that really has none."], "caution": "Some of these results are doubtful; see the notes after them.", "structure": {"cell": {"a": 9.649, "b": 5.564, "c": 5.608, "beta": 125.55}, "sites": [["Sr", "4i", 0.2503, 0, 0.7477], ["Cr", "2a", 0, 0, 0], ["Sb", "2d", 0, 0.5, 0.5], ["O", "4i", 0.2514, 0, 0.1993], ["O", "8j", 0.0275, 0.251, 0.2793]], "relaxed_in": "r²SCAN+U (U = 1 eV on Cr)", "starting_structure": "a calculated one from the Materials Project"}, "values": {"energy_to_exchange_two_nearby_atoms_eV": 1.0}, "ground_state": {"method": "r²SCAN+U", "program": "dft", "energy_above_hull_meV_per_atom": 0, "magnetic_order": "antiferromagnetic"}, "notes_on_the_results": {"notes": ["The cheapest pair is Cr–Sb (3.95 Å), whose exchange takes 1.00 eV.", "The mean distance to the atoms that were nearest to each site goes from 2.00 to 1.97 Å with Sb on Cr's site (6 O) and from 1.98 to 2.00 Å with Cr on Sb's site (6 O).", "The exchanged atoms' moments: Cr +2.4 μB, against +2.4 on its own site. Each is counted in a sphere whose size follows the atom's shortest bond, so part of a change can come from that. The crystal's gap in r²SCAN+U is 2.07 eV, and the swap leaves 4.0 electrons in it, about 0.4 eV above the valence band.", "With a U, electrons can settle in several states. Those beside the swap weren't fully searched, and no start moved an electron between atoms, so a lower state may have been missed.", "A learned potential (PET-OMat) gave DFT its first guesses, and found no other low minimum by pushing the atoms around this pair, leaving aside any in which it goes back. Also relaxed: Cr–Sb (3.93 Å), 0.06 eV higher. Further pairs were relaxed only with that potential, which puts Cr–Sr (3.44 Å), Cr–Sr (3.40 Å), Sb–Sr (3.41 Å) and Sb–Sr (3.43 Å) higher, though it can misrank them."]}, "run_times": {"this_property": ["The learned potential PET-OMat, relaxations of a supercell with an antisite pair (80 atoms, 6 defect positions): 2.1 min on 16 vCPUs (AMD EPYC).", "r²SCAN+U relaxation in a fixed cell, 4 runs (80 atoms, 9 k-points, spin-polarised): from 80 s (4 steps) to 2.2 min (7 steps) on 16 vCPUs (AMD EPYC), summing to 6.8 min.", "r²SCAN+U single point, 7 runs (spin-polarised): from 10 s (20 atoms, 36 k-points) to 1.7 min (80 atoms, 16 k-points) on 16 vCPUs (AMD EPYC), summing to 6.6 min.", "Together these used 4.1 vCPU-hours.", "Its runs, timed or not, include those on the perfect crystal."]}}